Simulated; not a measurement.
{"formula": "Cs2MgBr3Cl", "space_group": "Immm", "property": "spin–orbit splittings at the band edges", "method": {"name": "r²SCAN with spin–orbit coupling", "program": "dft", "known_error": "In our tests on 11 semiconductors with no atom heavier than tellurium, r²SCAN's split-off energies were typically 5% under the measured ones (in Carrier and Wei, arXiv:cond-mat/0403409), while its gaps are usually too narrow, and its spin splittings have had only one test against measurement (Sakano et al., arXiv:1205.3005)."}, "notes": ["The bands, and so the gap, were made self-consistent with spin–orbit coupling, with no atom moved.", "The crystal has an inversion, which with time reversal keeps every level twofold, so no band's spins are split.", "Coordinates of k are in the reciprocal axes of the conventional cell.", "The remaining notes are on the crystal's structure and ground state.", "The gap of a halide in r²SCAN+rVV10 is typically 25 to 35% too narrow, by our tests."], "values": {"r²SCAN_gap_without_the_coupling_eV": 4.88, "r²SCAN_gap_with_the_coupling_eV": 4.8, "valence_top_at": "zone-boundary point k = (0.5, 0.5, 0)", "conduction_bottom_at": "Γ", "valence_spin_splitting_meV": 0, "valence_spin_splitting_coefficient_α_eV_Å": 0, "conduction_spin_splitting_meV": 0, "conduction_spin_splitting_coefficient_α_eV_Å": 0}, "structure": {"cell": {"a": 5.085, "b": 5.358, "c": 17.598}, "sites": [["Cs", "4i", 0, 0, 0.357], ["Mg", "2a", 0, 0, 0], ["Br", "2d", 0.5, 0, 0.5], ["Br", "4i", 0, 0, 0.1522], ["Cl", "2b", 0, 0.5, 0.5]], "relaxed_in": "r²SCAN+rVV10", "starting_structure": "a calculated one from the Alexandria database"}, "ground_state": {"method": "r²SCAN+rVV10", "program": "dft", "energy_above_hull_meV_per_atom": 11, "magnetic_order": "none"}, "notes_on_the_results": {"notes": ["Without the coupling, neither edge is a threefold level that lies clear of the other bands, so no split-off energy is given."]}, "run_times": {"this_property": ["r²SCAN single point, 2 runs (7 atoms): 7 s (36 k-points) and 12 s (200 k-points) on 4 vCPUs (Intel Xeon).", "r²SCAN single point with band energies, 2 runs (7 atoms, 36 k-points): 6 s (bands at 16 k-points) and 12 s (bands at 62 k-points) on 4 vCPUs (Intel Xeon).", "r²SCAN+SOC single point with band energies (7 atoms, 36 k-points, with a search for the band edges over many further k-points): 7 s on 16 vCPUs (Intel Xeon).", "Together these used 4.3 vCPU-minutes."]}}